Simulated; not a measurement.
{"formula": "SrAgAs", "space_group": "P-62m", "property": "band gap", "method": {"name": "HSE06, without phonons or spin–orbit coupling", "program": "dft", "known_error": "In our tests HSE06 closed several narrow gaps, of up to 0.3 eV, and an optical one of 0.75 eV. A zero can also be false where the real crystal has a lower symmetry."}, "caution": "The crystal's structure or ground state is in some doubt; see the notes after the results.", "values": {"band_gap_eV": 0.0}, "structure": {"cell": {"a": 7.446, "c": 4.469}, "sites": [["Sr", "3f", 0.4148, 0, 0], ["Ag", "3g", 0.755, 0, 0.5], ["As", "1a", 0, 0, 0], ["As", "2d", "1/3", "2/3", 0.5]], "relaxed_in": "r²SCAN", "starting_structure": "a calculated one from the Open Quantum Materials Database"}, "ground_state": {"method": "r²SCAN", "program": "dft", "energy_above_hull_meV_per_atom": 48, "band_gap_eV": 0.0, "magnetic_order": "none"}, "notes_on_the_results": {"notes": ["The bands touch, cross or nearly do, so any gap is under 0.05 eV.", "The band edges aren't followed once the gap has closed, so how far the bands overlap or have crossed is unknown.", "The remaining notes are on the crystal's structure and ground state.", "The crystal lies 48 meV per atom above another structure of this formula, a measured one (COD 7209311) in space group P6_3/mmc.", "The ground state's bands, in r²SCAN, touch or overlap only slightly, and that functional can close a real gap."]}, "run_times": {"this_property": ["HSE06 single point with band energies, 3 runs (9 atoms, 96 k-points): from 32 s (bands at 1 k-point) to 68 s (bands at 13 k-points) on 16 vCPUs (AMD EPYC), summing to 2.7 min."]}}